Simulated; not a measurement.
{"formula": "Ba2Cu2Te4O11Br2", "space_group": "P-1", "property": "Bader charges", "method": {"name": "r²SCAN+U (U = 3 eV on Cu), with Bader's analysis of the density", "program": "our DFT code", "known_error": "In our tests on over 100 crystals, our DFT code's and VASP's mean charges of an element differed by 0.01 e in the median, and by about 0.3 e at most, in perchlorates, where our DFT code's match a calculation with all the electrons."}, "notes": ["Sites are numbered by element in the order of the structure's list, and are given only where an element's atoms differ by 0.05 e or more.", "A Bader charge is not an oxidation state: in a salt it's usually smaller, and in an alloy it also counts how the atoms share the space.", "Our own script averages the atoms' charges, and gives any maximum of the density on a bond between two like atoms of a non-metal or metalloid to those atoms.", "The values leave out spin–orbit coupling.", "The remaining notes are on the crystal's structure and ground state.", "In our tests on ten oxides and oxychlorides of divalent Cu, the gap in r²SCAN with a U missed measured ones by 0.4 eV on average, and was from 1.0 too narrow to 0.4 too wide.", "r²SCAN+U can choose the wrong magnetic order, or give one to a crystal that really has none."], "values": {"mean_charges_e": {"Ba": 1.67, "Cu": 1.23, "Te": 2.32, "Br": -0.71, "O": -1.24}, "charges_of_unlike_sites_e": {"Te1": 2.26, "Te2": 2.35, "Te3": 2.29, "Te4": 2.37}, "mean_basin_volumes_Å3": {"Ba": 23.5, "Cu": 11.5, "Te": 18.9, "Br": 36.3, "O": 14.3}}, "structure": {"cell": {"a": 9.306, "b": 9.308, "c": 9.51, "alpha": 99.66, "beta": 99.56, "gamma": 108.33}, "sites": [["Ba", "2i", 0.2317, 0.4818, 0.4308], ["Ba", "2i", 0.2652, 0.0175, 0.5701], ["Cu", "2i", 0.0507, 0.3005, 0.7011], ["Cu", "2i", 0.4509, 0.2011, 0.3005], ["Te", "2i", 0.0428, 0.067, 0.2156], ["Te", "2i", 0.2039, 0.6958, 0.7997], ["Te", "2i", 0.3151, 0.7927, 0.213], ["Te", "2i", 0.4441, 0.4588, 0.8048], ["Br", "2i", 0.1085, 0.3558, 0.0454], ["Br", "2i", 0.3316, 0.0841, 0.956], ["O", "2i", 0.008, 0.0767, 0.6661], ["O", "2i", 0.0387, 0.7989, 0.6768], ["O", "2i", 0.0721, 0.5071, 0.6669], ["O", "2i", 0.1726, 0.739, 0.3299], ["O", "2i", 0.2448, 0.1765, 0.3357], ["O", "2i", 0.2591, 0.3219, 0.6723], ["O", "2i", 0.3254, 0.761, 0.6659], ["O", "2i", 0.3462, 0.5995, 0.8882], ["O", "2i", 0.4265, 0.993, 0.3313], ["O", "2i", 0.4492, 0.7076, 0.3124], ["O", "2i", 0.4868, 0.424, 0.3297]], "relaxed_in": "r²SCAN+U (U = 3 eV on Cu)", "starting_structure": "a calculated one from the Materials Project"}, "ground_state": {"method": "r²SCAN+U", "program": "our DFT code", "energy_above_hull_meV_per_atom": 0, "magnetic_order": "ferrimagnetic"}, "notes_on_the_results": {"notes": ["The remaining notes are on the crystal's structure and ground state.", "Its opposed Cu moments are equal, as in an antiferromagnet, and it counts as ferrimagnetic only because no symmetry relates their sites."]}, "run_times": {"this_property": ["Our DFT code, r²SCAN+U single point with Bader charges (42 atoms, 4×4×4 k-mesh, spin-polarised): 3.4 min on 16 vCPUs (AMD EPYC)."]}}